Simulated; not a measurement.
{"formula": "K2N2SO5", "space_group": "Pnma", "property": "relaxed structure and formation energy", "method": {"name": "r²SCAN", "program": "dft", "known_error": "On oxides and halides in our tests, it missed measured formation enthalpies by 0.07 eV per atom and volumes by 1% on average. Its competing phases and elements may have used any of our builds. Put on one zero, their energies agreed within 0.13 meV per atom in nine of ten, but about one magnetic run in fifty ended in another state."}, "notes": ["A learned potential took the relaxation's first steps, and DFT finished it. No distortion of lower symmetry was looked for, except any that an order of spins or orbitals brings, so the crystal may be unstable against one.", "The hull is built from a list of measured and predicted phases of these elements, in the same method. Most of those were relaxed by a learned potential and then loosely by DFT, which in a few left the potential's cell as it was.", "A label such as N1 counts that element's sites, in the structure's order.", "The formation energy is relative to bcc K, N₂ molecules, orthorhombic S₈ and O₂ molecules.", "The gap in r²SCAN is typically 20 to 30% too narrow, by our tests."], "values": {"formation_energy_eV_per_atom": -1.166, "energy_above_hull_meV_per_atom": 306, "cohesive_energy_eV_per_atom": 4.01, "band_gap_eV": 3.53, "gap_is_direct": true, "least_direct_gap_eV": 3.53, "density_g_per_cm3": 2.58, "volume_Å3_per_atom": 14.06, "magnetic_order": "none", "dimensions_of_bonding": 3, "is_polar": false, "nearest_neighbours_Å": {"N–O": 1.28, "N–N": 1.29, "S–O": 1.45, "K–O": 2.83}, "neighbours": {"K": "9 O at 2.83 to 3.05 Å and 1 N at 3.26 Å [2 more N at 3.43 to 3.49 Å]", "N1": "1 N at 1.29 Å, 1 O at 1.30 Å (N–N–O 127°) and 1 S at 1.76 Å", "N2": "1 O at 1.28 Å, 1 N at 1.29 Å (O–N–N 113°) and 2 K at 3.26 Å", "S": "3 O (2 at 1.45 and 1 at 1.46 Å) and 1 N at 1.76 Å", "O1 and O3": "1 N at 1.28 to 1.30 Å and 4 K at 2.90 to 2.92 Å", "O2": "1 S at 1.46 Å and 4 K (2 at 2.89 and 2 at 2.94 Å)", "O4": "1 S at 1.45 Å and 3 K (1 at 2.83, 1 at 2.89 and 1 at 3.05 Å)"}, "shortest_distances_of_other_pairs_Å": {"K–S": 3.48, "K–K": 3.73}, "lowest_mixture_of_other_formulas": [{"formula": "K2SO4", "space_group": "Pnma", "share_of_atoms": 0.42, "formation_energy_eV_per_atom": -2.047, "structure_is_from": "the Materials Project"}, {"formula": "K2S2O7", "space_group": "C2/c", "share_of_atoms": 0.22, "formation_energy_eV_per_atom": -1.808, "structure_is_from": "the Materials Project"}, {"formula": "KNO3", "space_group": "Pnma", "share_of_atoms": 0.2, "formation_energy_eV_per_atom": -1.059, "structure_is_from": "the Materials Project"}, {"formula": "N2", "space_group": "Pa-3", "share_of_atoms": 0.16, "formation_energy_eV_per_atom": -0.016, "structure_is_from": "the Materials Project"}], "energy_above_that_mixture_meV_per_atom": 306}, "measured": ["Measured at 293 K: a = 9.951 Å, b = 8.072 Å and c = 7.075 Å (Reglinski et al., Inorganic Chemistry, 1999; COD 4321795). The relaxed volume is 1.1% smaller. In the measured cell, the relaxed fractional coordinates put every atom within 0.06 Å of its measured place.", "Measured: volume 14.21 Å³/atom (293 K, diffraction)."], "structure": {"cell": {"a": 9.887, "b": 8.058, "c": 7.058}, "sites": [["K", "8d", 0.1901, 0.0124, 0.0562], ["N", "4c", 0.032, 0.25, 0.4046], ["N", "4c", 0.4324, 0.25, 0.2142], ["S", "4c", 0.4936, 0.25, 0.8524], ["O", "4c", 0.1599, 0.25, 0.3631], ["O", "4c", 0.3465, 0.25, 0.8411], ["O", "4c", 0.47, 0.25, 0.3877], ["O", "8d", 0.0562, 0.0987, 0.7154]], "relaxed_in": "r²SCAN", "before_relaxation": {"source": "a measured one from the Crystallography Open Database", "space_group": "Pnma", "cell": {"a": 9.951, "b": 8.072, "c": 7.075}, "sites": [["K", "8d", 0.1898, 0.0117, 0.0538], ["N", "4c", 0.0333, 0.25, 0.4025], ["N", "4c", 0.4351, 0.25, 0.2142], ["S", "4c", 0.4973, 0.25, 0.8559], ["O", "4c", 0.1622, 0.25, 0.3604], ["O", "4c", 0.3518, 0.25, 0.845], ["O", "4c", 0.4729, 0.25, 0.3889], ["O", "8d", 0.0593, 0.1, 0.7114]]}}, "notes_on_the_results": {"notes": ["Another structure of this formula, one from the Materials Project in space group Pnma too, is level with the crystal, and has nearly the same volume.", "No moments survive from a start with parallel spins.", "The band gap is direct, at Γ. The valence bands are as high at a point near k = (0.33, 0, 0), to within 0.01 eV. The conduction bands are as low at a point near k = (0, 0.33, 0), to within 0.01 eV. Here k is in the reciprocal axes of the conventional cell."]}, "run_times": {"relaxation_and_ground_state": ["The learned potential PET-MAD, first guess at the structure, which DFT may not use (40 atoms): 20 s on 4 vCPUs (AMD EPYC).", "r²SCAN single point, 2 runs (40 atoms): 22 s (72 k-points) and 23 s (24 k-points, spin-polarised) on 16 vCPUs (Intel Xeon).", "r²SCAN relaxation (40 atoms, 24 k-points, 9 steps): 31 s on 16 vCPUs (Intel Xeon).", "r²SCAN single point with band energies, 2 runs (40 atoms, 24 k-points): 20 s (bands at 44 k-points) and 22 s (bands at 18 k-points) on 16 vCPUs (Intel Xeon).", "Together these used 33 vCPU-minutes."]}}